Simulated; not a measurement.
{"formula": "Ba2Cu3O4Cl2", "space_group": "I4/mmm", "property": "the elastic constants, and the bulk, shear and Young's moduli, in a hybrid", "method": {"name": "small strains in a hybrid, starting from the crystal as relaxed in B3LYP", "program": "dft", "run_in": "B3LYP", "as_run": ["The DFT code strained the relaxed crystal in B3LYP. Its stresses aren't corrected for its coarse k-mesh, since we make no such correction for a magnetic insulator."], "by_quantity": ["bulk modulus: B3LYP, Hill's mean"], "in_general": "The crystal is strained slightly along each independent direction, in the hybrid that relaxed it and its own magnetic order. Each cell's atoms are relaxed on a coarse k-mesh, and r²SCAN's change of stress on a fine one corrects for that, except in a magnetic or correlated insulator, or where a strain nearly closes r²SCAN's gap. The moduli are Hill's means at 0 K. The DFT code relaxes the crystal and each strained cell's atoms, and gives the stresses. Our own scripts combine them and fit the constants."}, "notes": ["The DFT code strained the relaxed crystal in B3LYP. Its stresses aren't corrected for its coarse k-mesh, since we make no such correction for a magnetic insulator."], "caution": "Some of these results are doubtful; see the notes after them.", "values": {"bulk_modulus_in_GPa": 52, "shear_modulus_in_GPa": 26, "Young's_modulus_in_GPa": 68}, "structure": {"cell": {"a": 5.553, "c": 14.593}, "sites": [["Ba", "4e", 0, 0, 0.3643], ["Cu", "2a", 0, 0, 0], ["Cu", "4c", 0, 0.5, 0], ["O", "8h", 0.2477, 0.2477, 0], ["Cl", "4d", 0, 0.5, 0.25]], "relaxed_in": "B3LYP", "starting_structure": "a measured one from the Crystallography Open Database"}, "notes_on_the_results": {"notes": ["Elastic constants in GPa (atoms relaxed under strains of about 1%, x along a and y in the plane of a and b, averaged over magnetic domains): C₁₁ = 175, C₁₂ = 59.8, C₁₃ = 24.0, C₃₃ = 39.9, C₄₄ = 15.6, C₆₆ = 29.0.", "A polycrystal, by Hill's mean: bulk modulus 52.4 GPa, shear modulus 26.3 GPa, Young's modulus 67.6 GPa, Poisson's ratio 0.28. The crystal is so anisotropic that the mean is only a rough guide, since Reuss's and Voigt's bounds put the bulk modulus between 37.6 and 67.2 GPa and the shear modulus between 21.8 and 30.8 GPa."]}, "run_times": {"this_calculation": ["B3LYP relaxation in a fixed cell for the elastic constants, 7 runs (11 atoms, 75 k-points, spin-polarised): from 89 s (3 steps) to 8.5 min (4 steps) on 16 vCPUs, summing to 26 min."]}}